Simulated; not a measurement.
{"formula": "PdCu14Ge", "space_group": "Amm2", "property": "relaxed structure and formation energy", "method": {"name": "r²SCAN", "program": "dft", "known_error": "On alloys and other crystals with few anions or none in our tests, it missed measured formation enthalpies by 0.05 eV per atom and volumes by 1.5% on average. Its competing phases and elements may have used any of our builds. Put on one zero, their energies agreed within 0.13 meV per atom in nine of ten, but about one magnetic run in fifty ended in another state."}, "notes": ["A learned potential took the relaxation's first steps, and DFT finished it. No distortion of lower symmetry was looked for, except any that an order of spins or orbitals brings, so the crystal may be unstable against one.", "The hull is built from a list of measured and predicted phases of these elements, in the same method. Most of those were relaxed by a learned potential and then loosely by DFT, which in a few left the potential's cell as it was.", "In our tests the cohesive energies of 22 transition metals missed by 0.4 eV per atom on average, and a compound carries its elements' errors in proportion.", "The states at the Fermi level are averaged over about 0.1 eV.", "A label such as Cu1 counts that element's sites, in the structure's order.", "The formation energy is relative to fcc Pd (ferromagnetic in r²SCAN, unlike the real metal; the moments lower that metal by about 10 meV per Pd atom), fcc Cu and diamond Ge.", "Our list of phases has no other structure of this formula, so none was compared."], "structure": {"cell": {"a": 8.404, "b": 5.087, "c": 8.915}, "sites": [["Pd", "2a", 0, 0, 0], ["Cu", "2b", 0.5, 0, 0.173], ["Cu", "2b", 0.5, 0, 0.6712], ["Cu", "4c", 0.2514, 0, 0.3357], ["Cu", "4c", 0.2583, 0, 0.8352], ["Cu", "4d", 0, 0.2501, 0.2503], ["Cu", "4e", 0.5, 0.2478, 0.4216], ["Cu", "8f", 0.2576, 0.2494, 0.5882], ["Ge", "2a", 0, 0, 0.5011]], "relaxed_in": "r²SCAN", "before_relaxation": {"source": "a calculated one from the Alexandria database", "space_group": "Amm2", "cell": {"a": 8.479, "b": 5.158, "c": 9.068}, "sites": [["Pd", "2a", 0, 0, 0], ["Cu", "2b", 0.5, 0, 0.1742], ["Cu", "2b", 0.5, 0, 0.6717], ["Cu", "4c", 0.2518, 0, 0.3364], ["Cu", "4c", 0.2579, 0, 0.8354], ["Cu", "4d", 0, 0.25, 0.2504], ["Cu", "4e", 0.5, 0.2482, 0.4223], ["Cu", "8f", 0.2574, 0.2496, 0.5891], ["Ge", "2a", 0, 0, 0.5015]]}}, "values": {"formation_energy_eV_per_atom": -0.023, "energy_above_hull_meV_per_atom": 29, "cohesive_energy_eV_per_atom": 3.93, "band_gap_eV": 0.0, "states_at_fermi_level_per_eV_per_atom": 0.32, "unenhanced_sommerfeld_coefficient_mJ_per_K2_per_mol_of_atoms": 0.75, "density_g_per_cm3": 9.31, "volume_Å3_per_atom": 11.91, "magnetic_order": "none", "dimensions_of_bonding": 3, "is_polar": true, "nearest_neighbours_Å": {"Cu–Cu": 2.5, "Pd–Ge": 2.54}, "neighbours": {"Pd": "2 Ge at 2.54 Å and 10 Cu at 2.56 to 2.63 Å [anticuboctahedron]", "Cu1, Cu2 and Cu6": "12 Cu at 2.50 to 2.58 Å [anticuboctahedron]", "Cu3": "11 Cu at 2.54 to 2.58 Å and 1 Ge at 2.58 Å [cuboctahedron]", "Cu4": "11 Cu at 2.50 to 2.63 Å and 1 Pd at 2.62 Å [cuboctahedron]", "Cu5": "8 Cu at 2.54 to 2.63 Å, 2 Ge at 2.56 and 2.57 Å and 2 Pd at 2.56 and 2.57 Å [anticuboctahedron]", "Cu7": "10 Cu at 2.51 to 2.60 Å, 1 Ge at 2.63 Å and 1 Pd at 2.63 Å [cuboctahedron]", "Ge": "2 Pd at 2.54 Å and 10 Cu at 2.56 to 2.63 Å [anticuboctahedron]"}, "lowest_mixture_of_other_formulas": [{"formula": "Cu", "share_of_atoms": 0.875}, {"formula": "PdGe", "space_group": "Pnma", "share_of_atoms": 0.125, "formation_energy_eV_per_atom": -0.418, "structure_is_from": "the Materials Project"}], "energy_above_that_mixture_meV_per_atom": 29}, "notes_on_the_results": {"notes": ["The relaxed crystal is itself among the listed phases, one from Alexandria.", "No lower state came from starting with parallel spins."]}, "run_times": {"relaxation_and_ground_state": ["The learned potential PET-MAD, first guess at the structure, which DFT may not use (16 atoms): 10 s on 4 vCPUs (AMD EPYC).", "r²SCAN single point, 2 runs (16 atoms): 16 s (48 k-points, spin-polarised) and 33 s (180 k-points, light settings) on 4 vCPUs.", "r²SCAN single point, 3 runs (16 atoms): from 14 s (180 k-points, spin-polarised, light settings) to 64 s (1,200 k-points) on 16 vCPUs, summing to 1.7 min.", "r²SCAN relaxation (16 atoms, 240 k-points, 5 steps): 49 s on 16 vCPUs (Intel Xeon).", "r²SCAN single point with band energies (16 atoms, 256 k-points, bands at 222 k-points): 43 s on 16 vCPUs (Intel Xeon).", "Together these used 56 vCPU-minutes."]}}